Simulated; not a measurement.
{"formula": "H3PO4", "space_group": "P2_1/c", "property": "relaxed structure and ground state", "method": {"name": "rVV10", "program": "VASP 6.6.1", "in_general": "The crystal is relaxed with density functional theory in VASP, a plane-wave PAW code, using rVV10, a nonlocal van der Waals functional, with spin. DFT starts from a learned potential's guess (PET-MAD or PET-OMat) where that lies near the starting structure, and from the starting structure too where the guess goes far. A few collinear magnetic orders are tried wherever a moment survives, and the relaxation keeps the starting symmetry unless such an order lowers it. All this is at 0 K, for perfectly ordered crystals, without zero-point energy, spin–orbit coupling or a Hubbard U. VASP gives the energies, forces and stresses, and our own optimiser moves the atoms and the cell, with the stress corrected for the finite cutoff."}, "values": {"volume_Å3_per_atom": 9.82, "density_g_per_cm3": 2.07, "formation_energy_eV_per_atom": -1.547, "band_gap_eV": 5.56, "least_direct_gap_eV": 5.56, "magnetic_order": "none"}, "structure": {"cell": {"a": 5.752, "b": 4.791, "c": 11.444, "beta": 94.65}, "sites": [["H", "4e", 0.0272, 0.1431, 0.3248], ["H", "4e", 0.224, 0.0659, 0.9595], ["H", "4e", 0.3614, 0.016, 0.6715], ["P", "4e", 0.2917, 0.6875, 0.8626], ["O", "4e", 0.18, 0.1114, 0.3757], ["O", "4e", 0.213, 0.6802, 0.2453], ["O", "4e", 0.2212, 0.6392, 0.4717], ["O", "4e", 0.437, 0.1523, 0.6174]], "relaxed_in": "rVV10", "starting_structure": "a calculated one from the Materials Project", "before_relaxation": {"space_group": "P2_1/c", "cell": {"a": 5.748, "b": 4.732, "c": 11.495, "beta": 95.8}, "sites": [["H", "4e", 0.0158, 0.1349, 0.3232], ["H", "4e", 0.2243, 0.0757, 0.9522], ["H", "4e", 0.3652, 0.0075, 0.6711], ["P", "4e", 0.2914, 0.6886, 0.8609], ["O", "4e", 0.1715, 0.1027, 0.3732], ["O", "4e", 0.2171, 0.6781, 0.2443], ["O", "4e", 0.2274, 0.6299, 0.4655], ["O", "4e", 0.4427, 0.1413, 0.618]]}}, "notes_on_the_results": {"notes": ["Relaxed H₃PO₄: space group P2_1/c, 32 atoms in the primitive cell, 9.82 Å³ per atom, 2.07 g/cm³", "Neighbours: H1 and H3 have 1 O at 1.02 to 1.03 Å, and face 1 O at 1.55 to 1.56 Å (O–H···O 172 to 176°). H2 has 1 O at 0.99 Å, and faces 1 O at 1.83 Å (O–H···O 155°). P has 4 O (1 at 1.52, 1 at 1.57 and 2 at 1.58 Å). O1, O3 and O4 have 1 H at 0.99 to 1.03 Å and 1 P at 1.57 to 1.58 Å. O2 has 1 P at 1.52 Å.", "The strongest bonds, judged by their lengths, form separate H₃PO₄ groups, and the shortest contact between those is H–O at 1.55 Å. Between atoms other than H it is O–O at 2.57 Å.", "Formation energy: −1.547 eV per atom, from H₂ molecules, black P (space group Cmce; measured enthalpies usually start from red P or else from white P, which lies higher) and O₂ molecules.", "Magnetism: no moments survive from a start with parallel spins.", "Band gap (rVV10): 5.56 eV, direct, at Γ."]}, "run_times": {"this_calculation": ["The learned potential PET-MAD, first guess at the structure, which DFT may not use (32 atoms): 15 s on 4 vCPUs (Intel Xeon).", "VASP, rVV10 single point (32 atoms, 18 k-points, spin-polarised, light settings): 68 s on 32 vCPUs (AMD EPYC).", "The learned potential PET-OMat, finite-difference Hessian to precondition DFT's relaxation, 2 runs (32 atoms): 10 to 11 s each on 4 vCPUs (Intel Xeon).", "VASP, rVV10 relaxation, 2 runs (32 atoms): 3.9 min (18 k-points, 5 steps) and 5.2 min (64 k-points, 4 steps) on 32 vCPUs.", "VASP, rVV10 single point with band energies (32 atoms, 32 k-points, bands at 97 k-points): 3.3 min on 32 vCPUs (AMD EPYC).", "Together these used 7.3 vCPU-hours."]}}